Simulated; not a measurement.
{"formula": "V3Rh5Pd", "space_group": "P6_3/mcm", "property": "Bader charges", "method": {"name": "r²SCAN, with Bader's analysis of the density", "program": "our DFT code", "known_error": "In our tests on over 100 crystals, our DFT code's and VASP's mean charges of an element differed by 0.01 e in the median, and by about 0.3 e at most, in perchlorates, where our DFT code's match a calculation with all the electrons."}, "notes": ["Sites are numbered by element in the order of the structure's list, and are given only where an element's atoms differ by 0.05 e or more.", "A Bader charge is not an oxidation state: in a salt it's usually smaller, and in an alloy it also counts how the atoms share the space.", "Our own script averages the atoms' charges, and gives any maximum of the density on a bond between two like atoms of a non-metal or metalloid to those atoms.", "Electrons between the atoms, as in an electride, count as an atom's unless the density has a maximum there.", "The remaining notes are on the crystal's structure and ground state.", "r²SCAN can give a metal moments that are too large, or that the real one lacks, and can choose the wrong order."], "values": {"mean_charges_e": {"V": 1.26, "Rh": -0.65, "Pd": -0.51}, "charges_of_unlike_sites_e": {"Rh1": -0.54, "Rh2": -0.73}, "mean_basin_volumes_Å3": {"V": 9.2, "Rh": 16.1, "Pd": 15.8}}, "structure": {"cell": {"a": 7.33, "c": 5.327}, "sites": [["V", "6g", 0.3383, 0, 0.25], ["Rh", "4d", "1/3", "2/3", 0], ["Rh", "6g", 0.666, 0, 0.25], ["Pd", "2b", 0, 0, 0]], "relaxed_in": "r²SCAN", "starting_structure": "a calculated one from the Alexandria database"}, "ground_state": {"method": "r²SCAN", "program": "our DFT code", "energy_above_hull_meV_per_atom": 61, "magnetic_order": "ferromagnetic"}, "run_times": {"this_property": ["Our DFT code, r²SCAN single point with Bader charges (18 atoms, 480 k-points, spin-polarised): 82 s on 16 vCPUs (Intel Xeon)."]}}